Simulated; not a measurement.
{"formula": "Y4BiSeS2", "space_group": "P2/m", "property": "plasma frequency and Fermi velocity", "method": {"name": "r²SCAN", "program": "The DFT code and BoltzTraP2 26.3.1", "known_error": "In our tests on 28 metals, its plasma frequencies missed the measured ones by 13% in the median and were mostly too high, most of all in the magnets Fe and FeSn, at 1.7 and 2.6 times the measured."}, "notes": ["BoltzTraP2 interpolated the bands from 793 irreducible k-points. The sums over the Fermi surface are at 300 K, without spin–orbit coupling. The plasma frequency is Drude's, unscreened. All electrons are taken to have one mean free path λ, which isn't calculated. Correlations that make electrons heavier are left out."], "structure": {"cell": {"a": 7.053, "b": 4.069, "c": 7.168, "beta": 109.07}, "sites": [["Y", "2m", 0.2499, 0, 0.7242], ["Y", "2n", 0.2704, 0.5, 0.2832], ["Bi", "1a", 0, 0, 0], ["Se", "1e", 0.5, 0.5, 0], ["S", "1f", 0, 0.5, 0.5], ["S", "1g", 0.5, 0, 0.5]], "relaxed_in": "r²SCAN", "starting_structure": "a calculated one from the Alexandria database"}, "values": {"plasma_frequency_eV": 3.24, "rms_fermi_velocity_1e5_m_per_s": 5.42, "resistivity_times_mean_free_path_1e-16_ohm_m2": 26.4, "lowest_plasma_frequency_eV": 2.55, "highest_plasma_frequency_eV": 3.74, "resistivity_times_mean_free_path_along_best_axis_1e-16_ohm_m2": 20.3, "resistivity_times_mean_free_path_along_worst_axis_1e-16_ohm_m2": 39.9}, "ground_state": {"method": "r²SCAN", "program": "dft", "energy_above_hull_meV_per_atom": 53, "magnetic_order": "none"}, "notes_on_the_results": {"notes": ["The plasma frequency is 3.74 eV at 4° from a, 3.31 along b and 2.55 at 4° from the normal to the ab plane, with a root mean square of 3.24. On their own k-mesh, these sums have 0.33 states per eV and atom at the Fermi level.", "The resistivity times λ is 20.3 × 10⁻¹⁶ Ω m² at 5° from a, 25.5 along b and 39.9 at 5° from the normal to the ab plane, with a harmonic mean of 26.4."]}, "run_times": {"this_property": ["r²SCAN single point with band energies, 5 runs (8 atoms, 240 k-points): from 8 s (bands at 113 k-points) to 19 s (bands at 320 k-points) on 16 vCPUs (AMD EPYC), summing to 58 s.", "BoltzTraP2, band interpolation and Boltzmann transport, 3 runs (8 atoms, 4 bands): from 3 s (113 irreducible k-points) to 4 s (793 irreducible k-points) on 4 vCPUs (AMD EPYC), summing to 10 s.", "Together these used 16 vCPU-minutes."]}}